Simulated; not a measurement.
{"formula": "PrCrTeO6", "space_group": "P-31c", "property": "barrier to an ion's migration", "of": {"ion": "Pr", "charge": 3, "mechanism": "vacancy", "path": "the easiest"}, "method": {"name": "r²SCAN+U (U = 1 eV on Cr) in a supercell, on paths from nudged elastic bands in the learned potential PET-OMat", "program": "Our DFT code, with UPET 0.3.1 and ASE 3.30 for the paths", "known_error": ""}, "notes": ["The barrier is the least energy, above the lowest form of one isolated vacancy, at which the hops that were found join into an endless path. The energy to make the vacancy, its binding to other defects, and zero-point motion are left out.", "The potential's own figures and the size corrections come from structures that the learned potential PET-OMat relaxed and DFT didn't. The potential was trained on PBE, and has no notion of charge.", "Each energy has its own size correction, for the strain between the defect and its periodic copies, which the potential finds in a cell of 216 atoms. By a sum over point charges, the charge's interaction with its copies makes the barrier too high by about 5.3 eV divided by the static permittivity, which wasn't calculated.", "The search follows a limited number of forms and hops, and can miss a lower path.", "Fixed settings of the search for hops, unless a run says otherwise: BFGS relaxes the defect's forms to 0.015 eV/Å or for 150 steps, whichever comes first. Each hop is first relaxed halfway along, in up to 5 of the roomiest ways past the atoms in between. Only hops that may bear on a barrier, and a few more, get a band, by one of those ways. Another way gets one only if its middle lies below that band's top, so a lower way can be missed. A band starts with 5 to 9 images between its ends, and has springs of 1 eV/Å² and the improved tangent. FIRE moves it to 0.3 eV/Å or for 25 steps, and then, with its top image climbing and looser limits for the others, to 0.04 eV/Å or for 80 steps. A band that passes a resting place is split there. A top image that hasn't settled is then moved on its own, by BFGS. A hop is given up if its ends relax to other places, if over 0.12 eV/Å is left on its top image, or if an atom jumps over 2.2 Å between images. In a larger cell BFGS relaxes each form and saddle to 0.01 eV/Å or for 110 steps, with a saddle kept from moving along its unstable mode, or along its band if none is found. It counts as lost there if its fastest atom's distance to one of its 4 nearest neighbours changes by over 0.3 Å. Any band still running 120 minutes into the search is stopped, and so is any relaxation at 180 minutes.", "Fixed settings of the denser bands in PET-OMat: up to 12 hops that still have no saddle, and may decide the easiest path or the barrier that was asked for, get such bands from two starts, and keep the lower. Those have 7 to 35 images between their ends, whatever number the run has set, and springs of 5 eV/Å². FIRE moves them whole for up to 250 steps, and only then do their top images climb, by BFGS. They are given up 220 minutes into the search, and in this potential the search's other two limits on time are 180 minutes longer than usual.", "Fixed settings of DFT's correction of a hop: it takes up to 10 quasi-Newton steps, which start from the potential's force constants and move no atom over 0.2 Å. They end once the next is predicted to change the energy by under 0.02 eV, or 0.06 after the last that is allowed, and that change is added. A saddle whose first forces reach 0.15 eV/Å (rms) is also tested by a step off it, if any step is left.", "The values leave out spin–orbit coupling.", "The remaining notes are on the crystal's structure and ground state.", "Pr is calculated as trivalent, with its 4f electrons held in the core, so their moment and levels are left out. Its PAW file is pslibrary's, regenerated with an added f projector that was set by agreement with VASP.", "Pr's filled 4f level can really lie above the anions' bands, and narrow the gap greatly.", "In our tests on oxides, the gap in r²SCAN with a U missed measured ones by 0.5 eV on average, and was about as often too wide as too narrow.", "The ground state's values with spin–orbit coupling are our DFT code's without it, plus the changes that VASP finds in r²SCAN+U, since our DFT code can't add it with our PAW files that hold 4f electrons in the core.", "r²SCAN+U can choose the wrong magnetic order, or give one to a crystal that really has none."], "caution": "Some of these results are doubtful; see the notes after them.", "values": {"barrier_eV": 3.76, "path_crosses_the_crystal": "in the ab plane", "hops_calculated_in_DFT": [{"between": "two Pr sites", "length_Å": 5.17, "direction": "along a", "saddle_above_the_lowest_form_eV": 3.76}], "neighbours_of_the_moving_ion": {"at_the_limiting_saddle": "5 O at 2.22 to 2.56 Å, 1 more O at 2.92 Å and 1 Cr at 2.95 Å", "nearest_other_atom_there": "O at 2.98 Å", "nearest_O_there_had_they_not_moved": "1.63 to 2.73 Å", "nearest_O_when_it_is_on_its_lattice_site": "6 at 2.43 Å"}, "size_correction_in_the_barrier_eV": 0.1, "by_the_learned_potential_alone": {"barrier_eV": 3.1, "energies_along_the_limiting_hop_without_size_correction_eV": [0.0, 0.25, 0.91, 2.12, 2.82, 3.0, 2.9, 2.21, 0.86, 0.25, 0.01], "limiting_hop_bows_by_Å": 0.5}}, "structure": {"cell": {"a": 5.167, "c": 10.298}, "sites": [["Pr", "2b", 0, 0, 0], ["Cr", "2c", "1/3", "2/3", 0.25], ["Te", "2d", "2/3", "1/3", 0.25], ["O", "12i", 0.0089, 0.3747, 0.6452]], "relaxed_in": "r²SCAN+U (U = 1 eV on Cr)", "starting_structure": "a calculated one from the Materials Project"}, "ground_state": {"method": "r²SCAN+U", "program": "our DFT code", "energy_above_hull_meV_per_atom": 0, "magnetic_order_without_4f_moments": "antiferromagnetic"}, "notes_on_the_results": {"notes": ["The supercell has 72 atoms and repeats every 10.3 Å, with the crystal's lattice held. The vacancy is made by removing Pr³⁺, against a uniform background charge, so no polaron goes with it. A real vacancy may take a lower charge than that.", "The supercell's net moment is 0.0 μB with the vacancy at rest, and 0.0 at the saddle. Each was started from one pattern of spins, and other states of the spins or orbitals, which weren't searched, could shift the barrier.", "On the potential's vacancy and saddle, r²SCAN+U found forces of 1.03 eV/Å (rms). Relaxing them in r²SCAN+U moved atoms by up to 0.15 Å. That took 2 steps for the vacancy and 2 steps for the saddle.", "Of 4 candidate hops, the potential has a finished band for 3. The search dropped 1 of the 4 beforehand, for lying over about 5 eV halfway or for sliding to another resting place. With no correction for the cell's size, it has the limiting hop's top at 3.00 eV. The lowest hop that this calculation left to the potential is one of 5.15 Å along c, with its top at 3.60 eV.", "Joining hops into one network in all three directions takes 5.16 eV, by a calculation that rests partly on structures which only the potential relaxed.", "The potential's own barrier is rough, as any over 3 eV is, since a potential learns few cells that are so squeezed. To the potential this lattice is squeezed, with a mean pressure of 4.4 GPa, which can shift its own values. PET-OMat learned the oxides and fluorides of Cr with a Hubbard U. PET-OMat takes no spins as input, and learned mostly from parallel ones.", "In the supercell the potential has 3.00 eV for the saddle that limits its own easiest path, and on the same structures, with no atom moved, a second potential, MACE-MPA-0, has 3.62 eV."]}, "run_times": {"this_property": ["The learned potential PET-OMat, relaxations and nudged elastic bands for a vacancy's hops, then single points of the smaller cell in MACE-MPA-0 (71 atoms, at least 3 paths, minima and saddles relaxed again with 215 atoms): 37 min on 16 vCPUs (Intel Xeon).", "The learned potential PET-OMat, finite-difference Hessian to precondition DFT's steps, 2 runs (71 atoms): 36 to 37 s each on 4 vCPUs (Intel Xeon).", "Our DFT code, r²SCAN+U single point, 7 runs (71 atoms, 1 k-point, spin-polarised, charged cell): 36 s to 2.2 min each on 4 vCPUs, summing to 8.0 min.", "Together these used 10 vCPU-hours."]}}